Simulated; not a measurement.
{"formula": "Ca2Co5B4", "space_group": "Fmmm", "property": "orbital make-up of the electronic states", "method": {"name": "r²SCAN, with Löwdin's projections of the states", "program": "our DFT code", "known_error": "In our tests on 61 crystals, our DFT code and VASP agreed within 0.05 eV on a centre and 1 point on a share nine times in ten, but another choice of orbitals often changes a share by 10 to 60% of itself, and typically moves a centre by 0.1 eV, or by 0.3 for an early metal's d and 0.7 for a metal's p."}, "notes": ["Our DFT code projects the states on free atoms' orbitals, made orthogonal by Löwdin's method, and our own script averages over energy, so counts and shares are approximate.", "A shell's centre is the mean energy of the middle 80% of its filled states, over all its element's atoms, and its marks are the means around their 10% and 90% points. Its count includes its share of the bonds, so a formally empty shell has one too.", "Energies are from the Fermi level, and states are counted down to −12 eV, or −17 for B 2p. A shell may have gaps between its marks, so its centre is a mean and needn't be a level. Weight in a distant band can pull a mark far out, and the centre too.", "Densities of states are of both spins, and are converged to about 5%, except beside narrow peaks and in dips. Those at the Fermi level are averaged over about 0.1 eV, so beside a steep edge they take in its tail.", "The rest of the states lies in shells that aren't named, such as most elements' outer s, or in no orbital, as between the atoms. Most metals' empty p shells aren't projected on, so their neighbours' counts and shares take in part of that weight.", "The empty d shell of Ca is projected on for the shares, and not for the counts.", "The d shell of Ca is wide enough to take in part of the neighbours' states, so its weight at the Fermi level can be too high.", "The remaining notes are on the crystal's structure and ground state.", "r²SCAN puts the magnetic metals Cr, Fe and Co too low in energy beside many of their compounds, so one that has been made can seem unstable, most of all where that element is among its competing phases."], "caution": "The crystal's structure or ground state is in some doubt; see the notes after the results.", "structure": {"cell": {"a": 5.068, "b": 9.309, "c": 10.447}, "sites": [["Ca", "8i", 0, 0, 0.3551], ["Co", "4a", 0, 0, 0], ["Co", "8e", 0.25, 0.25, 0], ["Co", "8f", 0.25, 0.25, 0.25], ["B", "16m", 0, 0.162, 0.1287]], "relaxed_in": "r²SCAN", "starting_structure": "a calculated one from the Open Quantum Materials Database"}, "values": {"filled_shells": {"Co 3d": {"electrons_per_atom": 7.9, "centre_eV": -1.87, "lower_mark_eV": -4.2, "upper_mark_eV": -0.5}, "B 2p": {"electrons_per_atom": 2.7, "centre_eV": -3.46, "lower_mark_eV": -5.9, "upper_mark_eV": -1.3}}, "states_at_the_fermi_level_per_eV_per_atom": 0.51, "mean_states_per_eV_per_atom_in_ranges_from_the_fermi_level": {"−1.5 to 0 eV": 1.24, "−0.3 to 0 eV": 0.64, "0 to 0.3 eV": 0.25, "0 to 1.5 eV": 0.34}, "shares_at_the_fermi_level_percent": {"Co 3d": 64, "B 2p": 22, "Ca 3d": 6, "the rest": 8}, "states_at_the_fermi_level_per_eV_per_atom_of_its_element": {"Ca 3d": 0.16, "Co 3d": 0.72, "B 2p": 0.31}}, "ground_state": {"method": "r²SCAN", "program": "our DFT code", "energy_above_hull_meV_per_atom": 33, "magnetic_order": "ferromagnetic", "kind_of_order_is_decided_in_this_method": false}, "notes_on_the_results": {"notes": ["Within 1.5 eV of the Fermi level the density of states, per eV and atom and averaged over about 0.1 eV, is highest (1.72) at −0.80 eV. It stays above half of that from −2.03 to −0.33 eV, which reaches beyond those 1.5 eV. Within 1.5 eV of the Fermi level it is lowest (0.11) at +0.35 eV.", "The remaining notes are on the crystal's structure and ground state.", "DFT often gives a metal weak moments that the real one lacks, so this one's may not be real."]}, "run_times": {"this_property": ["Our DFT code, r²SCAN single point with density of states, 2 runs (11 atoms, 9×9×9 k-mesh, 16×16×16 k-mesh for the density of states, spin-polarised): 1.8 min each on 16 vCPUs (AMD EPYC).", "Of these, the runs added for the analysis of the shells (methods run: r²SCAN) used 29 vCPU-minutes.", "Of these, the runs added for the analysis of the Fermi level (methods run: r²SCAN) used 28 vCPU-minutes.", "A calculation may also rest on runs that weren't added for it."]}}